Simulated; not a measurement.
{"formula": "Ba2MgSi2O7", "space_group": "P-42_1m", "property": "core-level binding energy in X-ray photoemission", "of": {"line": "Ba 3d5/2"}, "method": {"name": "HSE06 without the valence electrons' spin–orbit coupling, with a core electron taken out of one atom in a supercell of 48 atoms, and the valence electrons relaxed (ΔSCF)", "program": "dft", "known_error": "In our tests without moments, this calculation in HSE06 put 15 measured lines of elements past Ti too low by 0.4 to 2.8 eV, and in our runs it put the 3d lines of Ba and Cs about 5 eV below estimates that add r²SCAN's shift to the metal's measured line, so only differences between one element's crystals should be set against measurements."}, "notes": ["The hole leaves the supercell charged. The DFT code adds 0.82 eV for its periodic images, with the electrons' permittivity of 2.8 to 2.9 that it gives in r²SCAN.", "Counted from the valence band's top, an energy tells as much of that top as of the atom's charge, and a spectrum that is counted from the Fermi level would lie higher.", "The energies are the calculation's own, with no measured line to set their scale. In the supercell, the DFT code's search for a lower state of the electrons was off. Satellites, vibrations and surfaces are left out.", "The remaining notes are on the crystal's structure and ground state.", "The gap in r²SCAN is typically 20 to 30% too narrow, by our tests."], "values": {"binding_energy_from_the_valence_band_top_eV": 772.9, "counted_from": "the valence band's top"}, "structure": {"cell": {"a": 8.214, "c": 5.424}, "sites": [["Ba", "4e", 0.1648, 0.6648, 0.4899], ["Mg", "2a", 0, 0, 0], ["Si", "4e", 0.3629, 0.8629, 0.0448], ["O", "2c", 0, 0.5, 0.8616], ["O", "4e", 0.3593, 0.8593, 0.7487], ["O", "8f", 0.0778, 0.1944, 0.8226]], "relaxed_in": "r²SCAN", "starting_structure": "a calculated one from the Materials Project"}, "ground_state": {"method": "r²SCAN", "program": "dft", "energy_above_hull_meV_per_atom": 0, "magnetic_order": "none"}, "notes_on_the_results": {"notes": ["The same calculation in plain r²SCAN gives 776.59 eV. Part of that difference is the core's own, and alike in all of the element's crystals."]}, "run_times": {"this_property": ["HSE06 single point (24 atoms, 16 k-points): 17 s on 16 vCPUs (AMD EPYC).", "r²SCAN DFPT permittivity and Born charges with their ground state (24 atoms, 24 k-points, further k-points of its own for the field's response): 16 s on 16 vCPUs (AMD EPYC).", "pydefect, image-charge correction: 2 s on 4 vCPUs (Intel Xeon).", "HSE06 ΔSCF core-level binding energy from a ground state and a spin-polarised core-hole run (48 atoms, 2×2×2 k-mesh): 13 min on 16 vCPUs (AMD EPYC).", "r²SCAN single point (24 atoms, 16 k-points): 6 s on 4 vCPUs (AMD EPYC).", "r²SCAN ΔSCF core-level binding energy from a ground state and a spin-polarised core-hole run (48 atoms, 2×2×2 k-mesh): 21 s on 16 vCPUs (AMD EPYC).", "Together these used 3.6 vCPU-hours."]}}